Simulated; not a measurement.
{"formula": "C14H12F2N4O4", "space_group": "Cc", "property": "band gap", "method": {"name": "HSE06, without phonons or spin–orbit coupling, but for the values that name the coupling", "program": "dft", "known_error": "In our tests on crystals of molecules or rare-gas atoms, HSE06's gap was 2 to 4.6 eV narrower than our G₀W₀'s and 3.8 narrower than one measured band gap, though 0.3 above one edge of absorption."}, "notes": ["Coordinates of k are in the reciprocal axes of the conventional cell."], "values": {"band_gap_eV": 4.47, "gap_type": "direct", "valence_top_at": "zone-boundary point k = (0.5, 0.5, 0)", "conduction_bottom_at": "zone-boundary point k = (0.5, 0.5, 0)", "least_direct_gap_eV": 4.47, "band_gap_with_spin_orbit_eV": 4.47}, "structure": {"cell": {"a": 7.716, "b": 30.606, "c": 6.342, "beta": 110.91}, "sites": [["C", "4a", 0, -0.0001, 0], ["C", "4a", 0.0099, 0.4223, 0.2569], ["C", "4a", 0.0224, 0.3253, 0.2881], ["C", "4a", 0.1903, 0.3537, 0.3531], ["C", "4a", 0.1885, 0.493, 0.3551], ["C", "4a", 0.1914, 0.0639, 0.0866], ["C", "4a", 0.2187, 0.2318, 0.6711], ["C", "4a", 0.2452, 0.2019, 0.8453], ["C", "4a", 0.3043, 0.4385, 0.9083], ["C", "4a", 0.3412, 0.234, 0.5554], ["C", "4a", 0.3955, 0.174, 0.8987], ["C", "4a", 0.4147, 0.3657, 0.9535], ["C", "4a", 0.4903, 0.2056, 0.6177], ["C", "4a", 0.4845, 0.4547, 0.9912], ["H", "4a", 0.1075, 0.0655, 0.5463], ["H", "4a", 0.1011, 0.2538, 0.6256], ["H", "4a", 0.1199, 0.0782, 0.19], ["H", "4a", 0.1374, 0.0772, 0.9163], ["H", "4a", 0.1508, 0.1995, 0.9366], ["H", "4a", 0.2903, 0.4166, 0.4102], ["H", "4a", 0.325, 0.2577, 0.4231], ["H", "4a", 0.3399, 0.0693, 0.1633], ["H", "4a", 0.3509, 0.3336, 0.9231], ["H", "4a", 0.4102, 0.0162, 0.7092], ["H", "4a", 0.4982, 0.3692, 0.132], ["H", "4a", 0.5009, 0.3701, 0.851], ["O", "4a", 0.1708, 0.0169, 0.0796], ["O", "4a", 0.2629, 0.3961, 0.8886], ["O", "4a", 0.3457, 0.3379, 0.4109], ["O", "4a", 0.3571, 0.0936, 0.6607], ["N", "4a", 0.0313, 0.4671, 0.2781], ["N", "4a", 0.1546, 0.4644, 0.8394], ["N", "4a", 0.1705, 0.3983, 0.3515], ["N", "4a", 0.3544, 0.4734, 0.4336], ["F", "4a", 0.1086, 0.2927, 0.0051], ["F", "4a", 0.4233, 0.1452, 0.067]], "relaxed_in": "r²SCAN+rVV10", "starting_structure": "a measured one from the Crystallography Open Database"}, "ground_state": {"method": "r²SCAN+rVV10", "program": "dft", "energy_above_hull_meV_per_atom": 269, "band_gap_eV": 3.62, "magnetic_order": "none"}, "notes_on_the_results": {"notes": ["Spin–orbit coupling doesn't change the gap in r²SCAN on this structure, and so is taken not to change HSE06's.", "The remaining notes are on the crystal's structure and ground state.", "Its volume ends 7% smaller than in the measured structure from which it began. The calculation leaves out thermal and zero-point expansion."]}, "run_times": {"this_property": ["HSE06 single point with band energies (72 atoms, 9 k-points, bands at 5 k-points): 51 s on 16 vCPUs (Intel Xeon).", "r²SCAN single point, 2 runs (72 atoms): 12 s (15 k-points) and 60 s (60 k-points) on 16 vCPUs (Intel Xeon).", "r²SCAN single point with band energies, 2 runs (72 atoms, 15 k-points): 29 s (bands at 20 k-points) and 66 s (bands at 54 k-points) on 16 vCPUs (Intel Xeon).", "r²SCAN+SOC single point with band energies (72 atoms, 15 k-points, with a search for the band edges over many further k-points): 4.8 min on 16 vCPUs (Intel Xeon).", "Together these used 2.2 vCPU-hours.", "Of these, the runs added for a study of the band edges with spin–orbit coupling (methods run: r²SCAN, r²SCAN+SOC) used 2.0 vCPU-hours.", "A calculation may also rest on runs that weren't added for it."]}}